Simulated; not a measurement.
{"formula": "YP3O9", "space_group": "C222_1", "property": "electric field gradients and quadrupole couplings", "method": {"name": "r²SCAN", "program": "dft", "known_error": "In our tests on 74 crystals, 83 quadrupole couplings of various elements lay typically 10% from the measured ones, and within 25% four times in five, though small ones can be far off."}, "notes": ["The gradients are for atoms at rest. Vzz is the tensor's principal value of largest size. A coupling is the size of eQVzz/h, for the isotope's tabulated quadrupole moment Q (Stone, IAEA, INDC(NDS)-0833, 2021). A site's number counts its element's sites in the structure's order.", "The remaining notes are on the crystal's structure and ground state.", "The gap in r²SCAN is typically 20 to 30% too narrow, by our tests."], "caution": "Some of these results are doubtful; see the notes after them.", "values": {"sites": {"Y": {"Vzz_1e21_V_per_m2": -6.65, "asymmetry": 0.73}, "P1": {"Vzz_1e21_V_per_m2": -5.16, "asymmetry": 0.88}, "P2": {"Vzz_1e21_V_per_m2": -7.87, "asymmetry": 0.61}, "O1": {"Vzz_1e21_V_per_m2": 13.5, "asymmetry": 0.35, "Vzz_axis": "at 21° to its shortest bond (to P)", "isotope": "17O", "quadrupole_coupling_size_MHz": 8.37, "highest_NQR_line_MHz": 2.45}, "O2": {"Vzz_1e21_V_per_m2": 9.14, "asymmetry": 0.27, "Vzz_axis": "towards a neighbouring P", "isotope": "17O", "quadrupole_coupling_size_MHz": 5.66, "highest_NQR_line_MHz": 1.67}, "O3": {"Vzz_1e21_V_per_m2": 14.1, "asymmetry": 0.29, "Vzz_axis": "at 19° to its shortest bond (to P)", "isotope": "17O", "quadrupole_coupling_size_MHz": 8.72, "highest_NQR_line_MHz": 2.57}, "O4": {"Vzz_1e21_V_per_m2": 9.07, "asymmetry": 0.37, "Vzz_axis": "towards a neighbouring P", "isotope": "17O", "quadrupole_coupling_size_MHz": 5.61, "highest_NQR_line_MHz": 1.64}, "O5": {"Vzz_1e21_V_per_m2": 8.92, "asymmetry": 0.17, "Vzz_axis": "towards a neighbouring P", "isotope": "17O", "quadrupole_coupling_size_MHz": 5.52, "highest_NQR_line_MHz": 1.65}}}, "structure": {"cell": {"a": 8.402, "b": 10.953, "c": 7.153}, "sites": [["Y", "4a", 0.1237, 0, 0], ["P", "4a", 0.7495, 0, 0], ["P", "8c", 0.0136, 0.3229, 0.457], ["O", "4b", 0, 0.3748, 0.25], ["O", "8c", 0.0163, 0.19, 0.0358], ["O", "8c", 0.1368, 0.3896, 0.9502], ["O", "8c", 0.1516, 0.0213, 0.6723], ["O", "8c", 0.1623, 0.3726, 0.5385]], "relaxed_in": "r²SCAN", "starting_structure": "a calculated one from the Alexandria database"}, "ground_state": {"method": "r²SCAN", "program": "dft", "energy_above_hull_meV_per_atom": 11, "magnetic_order": "none"}, "notes_on_the_results": {"notes": ["By Löwdin's projections, O1's p orbital along the axis of Vzz holds 1.49 electrons, and the two across it 1.82 each on average; O2's p orbital along the axis of Vzz holds 1.55 electrons, and the two across it 1.77 each on average; O3's p orbital along the axis of Vzz holds 1.47 electrons, and the two across it 1.81 each on average. These counts move charge from anions to cations, so they compare only between sites with like neighbours, and to about 0.03 electron. In our tests such counts followed large changes of a gradient, but not always those of about 10%.", "Where the asymmetry is near 1, Vzz's sign and axis say little.", "The remaining notes are on the crystal's structure and ground state.", "The crystal lies 11 meV per atom above another structure of this formula, a measured one (COD 1533452) in space group P2_1/m."]}, "run_times": {"this_property": ["r²SCAN single point with electric field gradients (26 atoms, 128 k-points): 9 s on 16 vCPUs (AMD EPYC).", "r²SCAN single point (26 atoms, 128 k-points): 18 s on 16 vCPUs (AMD EPYC).", "Together these used 7.2 vCPU-minutes."]}}